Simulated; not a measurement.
{"subject": "Diffusion of one Cl adatom on Fe(110)", "series": ["Adatoms on Fe(110), in which the adatom changes", "Cl adatoms on metals' bcc (110) faces, in which the substrate's metal changes"], "substrate": "The cell has Fe₆₄ and one adatom, in 9.91 × 9.91 Å at 109°, and is 21.6 Å high. It was cut from the bcc crystal (a = 2.861 Å in RPBE), with close-packed rows along x, and its lowest 32 atoms are held. In RPBE the slab's moments of over 0.3 μB are all parallel. The clean slab was relaxed in each semilocal method, also from one random shake, which found nothing lower by over 0.02 eV. No other reconstruction was tried, whatever the real face does.", "method": {"RPBE": "Plane-wave PAW in the DFT code, with a cutoff of 420 eV (the middle of a smooth one), 3 × 3 k-points centred on Γ, Gaussian smearing of 0.15 eV extrapolated to zero, and a dipole correction. Spin is collinear, with a free moment. Each site and saddle is converged to 0.03 eV/Å on DFT's own forces, and each saddle's DFT curvature along its path is negative or nearly zero, unless a doubt says otherwise. Forces had an SCF tolerance of 1e-6 eV an atom, which is looser than the default. Each energy had the default, and the program's search for lower electronic states. In a magnetic slab that search keeps the order of the slab's moments.", "r²SCAN+rVV10": "Converged in the same way at its own lattice constant (-0.2%), with a cutoff of 510 eV. Its points began at RPBE's, and it had no search of its own for other sites or paths.", "search": "The learned potential PET-OMat-S v1.0.0, corrected to this case's 10 RPBE points, proposed the structures. From 6 unlike places it found 1 site and traced 2 paths between sites. Exchange with the surface's atoms isn't covered. Every energy here is DFT's, but which sites a saddle joins, and the stability of each point in other directions, rest on that corrected potential.", "left_out": "The energies have no zero-point or thermal part, and no spin–orbit coupling. The cell is neutral, and the surface has no defects but those named."}, "known_errors": ["Against 87 measured barriers on flat faces, mostly of metals, r²SCAN+rVV10's median error is 26% (0.08 eV), more often too high than too low, which misses our mark of 20%. Between cases that share an adatom or a substrate and differ by over 0.1 eV, it has the right order in 169 of 186 pairs, with a mean error of 47% of the mean difference. The measurements have errors too, and those of different laboratories sometimes differ severalfold. On the 67 that all three have, the median errors are 25% in r²SCAN+rVV10, 26% in PBEsol and 19% in RPBE.", "Against 26 measured adsorption energies of metal atoms, nearly all on metals, r²SCAN+rVV10's median error is 26% (0.53 eV; always guessing the measured median gives 15%), and it binds too strongly in 21. That misses our mark of 10%.", "A harder search from other starts, begun on another potential, was made for 24 random cases of this sort. It changed none of 31 barriers by over 0.03 eV, and 2 more had a value in only one of the searches. Rearranged structures are only met by chance, and it met one over 0.1 eV below the usual search's lowest in 1 of those cases. In one its lowest site was 1.6 eV (20%) higher.", "In 15 random cases on flat metals, two more layers with a finer k-mesh and more vacuum changed barriers by a mean of 0.01 eV (2% of their mean size) and at most 0.03 eV, and adsorption energies by a mean of 0.04 eV (1% or less of their mean size) and at most 0.14 eV. In 1 case the larger cell gave no barrier. In one more the two cells' lowest sites were unlike structures, 2.8 eV apart.", "In 11 random cases on flat metals, a wider cell changed barriers by a mean of 0.01 eV (3% of their mean size) and at most 0.07 eV, and adsorption energies by a mean of 0.04 eV (1% of their mean size) and at most 0.11 eV. In one more the two cells' lowest sites were unlike structures, 1.1 eV apart."], "meanings": "An adsorption energy is from the clean slab and the free atom, and is negative where the atom binds. A barrier for hopping is the highest saddle on the lowest route that was found from the adatom's lowest site to a copy of it, less that site's energy. A structure counts as rearranged, and not as a site, if an atom of the slab has left its place, or if the adatom lies over 2 Å below where it would touch the slab from above (by covalent radii).", "energies_eV": {"barrier for hopping, in the easiest direction": {"RPBE": 0.166, "r²SCAN+rVV10": 0.172}, "adsorption energy": {"RPBE": -3.639, "r²SCAN+rVV10": -4.503}}, "rates_per_second": {"about": "At 25, 100, 250 and 400 °C, for crossing one copy of that saddle from the site that its barrier counts from, by transition-state theory with no tunnelling or recrossing. Every method takes RPBE's prefactors, which treat the adatom alone, on a held slab, as a quantum harmonic oscillator. The prefactors haven't been checked against measurements, and an error of 0.1 eV in a barrier changes a rate 49-fold at 25 °C and 5.6-fold at 400 °C.", "hopping, in the easiest direction": {"prefactor": "1.4e12, 1.4e12, 1.4e12, 1.4e12 (from vibrations of 1.3, 4.1 and 6.3 THz at the site, and 3.6 and 6.9 THz across the saddle)", "note": "The barrier is under 3 kT from 400 °C in RPBE and r²SCAN+rVV10. The motion is then no longer by separate hops, and the rate is only a scale.", "RPBE": "2.1e9, 7.8e9, 3.4e10, 7.8e10", "r²SCAN+rVV10": "1.7e9, 6.5e9, 3.0e10, 7.0e10"}}, "routes_in_RPBE": {"barrier for hopping, in the easiest direction": "Routes of this height span the whole plane. On the corrected potential one of them has 1 move, of 2.5 Å, and advances by (0.8, -2.3) Å."}, "sites_and_saddles_in_RPBE": {"lowest site": {"place": "a long bridge (the lattice's own site)", "nearest_neighbours_A": "2 Fe at 2.36, 2 Fe at 2.72", "height_over_the_clean_slab's_outermost_atom_A": 1.83, "most_displaced_atom_of_the_slab": "Fe, by 0.09 Å", "adatom's_Bader_charge_e": -0.6, "adatom's_Hirshfeld_moment_muB_along_the_top_layer's": 0.15, "change_in_the_work_function_eV": 0.0, "atoms_around_the_adatom_A": "Cl 0.00 0.00 0.00; Fe 0.88 1.24 -1.81; Fe -0.88 -1.24 -1.81; Fe -1.66 1.17 -1.81; Fe 1.66 -1.17 -1.81; Fe 0.00 0.00 -3.84; Fe -0.01 -3.53 -1.84; Fe 3.33 1.18 -1.84; Fe 0.00 3.53 -1.85; Fe -3.33 -1.18 -1.85"}, "saddle of the hop": {"energy_over_the_lowest_site_eV": 0.166, "place": "a short bridge", "nearest_neighbours_A": "2 Fe at 2.33", "height_over_the_clean_slab's_outermost_atom_A": 2.01, "most_displaced_atom_of_the_slab": "Fe, by 0.09 Å", "adatom's_Bader_charge_e": -0.58, "adatom's_Hirshfeld_moment_muB_along_the_top_layer's": 0.18, "change_in_the_work_function_eV": 0.08, "adatom's_rough_share_of_the_motion_along_the_path": 0.96, "atoms_around_the_adatom_A": "Cl 0.00 0.00 0.00; Fe -1.28 -0.05 -1.94; Fe 1.28 0.02 -1.94; Fe 0.43 2.37 -2.02; Fe -0.43 -2.39 -2.02; Fe -2.08 2.33 -2.04; Fe 2.08 -2.35 -2.04"}}, "clean_surface": {"work_function_eV": {"RPBE": 4.62, "r²SCAN+rVV10": 4.99}, "top_layer's_d_band_centre_from_the_Fermi_level_eV": {"RPBE": {"Fe": -0.7}}, "largest_Hirshfeld_moment_of_an_atom_muB": {"RPBE": 2.73, "r²SCAN+rVV10": 2.88}}, "free_atom": {"moment_muB": {"RPBE": 1.0, "r²SCAN+rVV10": 1.0}}, "run_times": ["r²SCAN+rVV10 relaxation of a bulk metal in the DFT code (1 atoms): 10 s on 8 vCPUs (AMD EPYC).", "r²SCAN+rVV10 relaxation of a clean slab (64 atoms): 313 s on 16 vCPUs (AMD EPYC).", "RPBE relaxation of a bulk metal in the DFT code (1 atoms): 7 s on 8 vCPUs (AMD EPYC).", "RPBE relaxation of a clean slab, 2 runs (64 atoms): 170 to 349 s each on 16 vCPUs (Intel Xeon).", "search for sites and paths on the learned potential PET-OMat-S v1.0.0 (65 atoms): 31 s on 8 vCPUs (Intel Xeon).", "RPBE single points that steer the search in the DFT code, 4 runs (65 atoms): 12 to 22 s each on one H100.", "search for sites and paths on the learned potential PET-OMat-S v1.0.0, corrected to the DFT points so far, 3 runs (65 atoms): 110 to 170 s each on 8 vCPUs (Intel Xeon).", "RPBE points that settle a minimum, and its search for lower states, in the DFT code (65 atoms): 29 s on one H100.", "RPBE points that settle a saddle, and its search for lower states, in the DFT code (65 atoms): 30 s on one H100.", "RPBE single point of a clean slab, with the search for lower states, in the DFT code (64 atoms): 142 s on 16 vCPUs (AMD EPYC).", "RPBE states of a free atom in the DFT code (1 atoms): 31 s on 8 vCPUs (AMD EPYC).", "RPBE single points for the adatom's vibrations in the DFT code, 2 runs (65 atoms): 22 to 25 s each on one H100.", "r²SCAN+rVV10 single point of a clean slab, with the search for lower states, in the DFT code (64 atoms): 958 s on 16 vCPUs (Intel Xeon).", "r²SCAN+rVV10 states of a free atom in the DFT code (1 atoms): 708 s on 8 vCPUs (Intel Xeon).", "r²SCAN+rVV10 points that settle a minimum, and its search for lower states, in the DFT code (65 atoms): 53 s on one H100.", "r²SCAN+rVV10 points that settle a saddle, and its search for lower states, in the DFT code (65 atoms): 59 s on one H100."]}